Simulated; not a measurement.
{"formula": "TmMn2", "space_group": "P6_3/mmc", "property": "magnetic moments under pressure", "method": {"name": "r²SCAN, from cells of slightly less and more volume with the shape and atoms relaxed, at 0 K", "program": "our DFT code", "known_error": "In our tests of r²SCAN on three strongly magnetic metals, the net moment's fall with pressure was within 12% of the measured one in two of them, but three times too small in YFe₂, and in 29 crystals whose d ln m/d ln V was 1 or more, another meta-GGA found no magnetic order in half, and typically differed by a factor of two in the rest; none of those tests used our PAW files with 4f in the core."}, "notes": ["r²SCAN can give V, Cr or Mn moments that are too large, or that the real metal lacks, and may then make it far too soft. In one test, on ten metals in which a third or more of the atoms were of those elements and had at least 1 μB, three bulk moduli were 24 to 43% below the measured ones, and the rest within 18%.", "The remaining notes are on the crystal's structure and ground state.", "A real form can lie above another if it is made at high pressure or temperature. DFT can also misrank two forms, as r²SCAN puts rutile above anatase, and hcp Co above bcc.", "Tm is calculated as trivalent, with its 4f electrons held in the core, so their moment and levels are left out. Its PAW file is pslibrary's, regenerated with an added f projector that was set by agreement with VASP.", "r²SCAN can give a metal moments that are too large, or that the real one lacks, and can choose the wrong order.", "r²SCAN's large moments on Mn made several metals' volumes over 5% too large in our tests."], "caution": "The crystal's structure or ground state is in some doubt; see the notes after the results.", "values": {"log_moment_slope_with_log_volume": 0.72, "hydrostatic_bulk_modulus_GPa": 58.3}, "structure": {"cell": {"a": 5.459, "c": 8.935}, "sites": [["Tm", "4f", "1/3", "2/3", 0.0622], ["Mn", "2a", 0, 0, 0], ["Mn", "6h", 0.832, 0.664, 0.25]], "relaxed_in": "r²SCAN", "starting_structure": "a measured one from the Crystallography Open Database"}, "ground_state": {"method": "r²SCAN", "program": "our DFT code", "energy_above_hull_meV_per_atom": 10, "magnetic_order_without_4f_moments": "antiferromagnetic"}, "notes_on_the_results": {"notes": ["With 2% less and more volume (steps of 0.02 in ln V), and the shape and atoms relaxed, in the same magnetic order, the pressure changes by +1.20 and −1.13 GPa, which is a bulk modulus of 58.3 GPa. Each 1% of volume changes a by 0.33% and c by 0.33%.", "The integral of the spin density's size, which is 2.86 μB per atom, changes by −1.47% when squeezed and by +1.40% when stretched, so d ln m/d ln V is 0.72.", "The remaining notes are on the crystal's structure and ground state.", "Its volume ends 13% larger than in the measured structure from which it began, which is beyond the usual error.", "The crystal lies 10 meV per atom above another structure of this formula, one built by analogy with a form of TmFe₂, in space group Fd-3m.", "A non-collinear magnetic order, of which none was calculated, is likely to be lower.", "In its magnetic order, a distortion strains the crystal by up to 0.5% and shifts atoms by up to 0.10 Å, which is averaged out in the structure that is given."]}, "run_times": {"this_property": ["Our DFT code, r²SCAN relaxation in a fixed cell, 6 runs (24 atoms, 192 k-points, spin-polarised): from 81 s (1 step) to 3.9 min (4 steps) on 16 vCPUs (AMD EPYC), summing to 18 min."]}}